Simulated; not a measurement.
{"formula": "Yb4Bi3", "space_group": "I-43d", "property": "orbital make-up of the electronic states", "method": {"name": "r²SCAN+rVV10, with Löwdin's projections of the states", "program": "our DFT code", "known_error": "In our tests on 61 crystals, our DFT code and VASP agreed within 0.05 eV on a centre and 1 point on a share nine times in ten, but another choice of orbitals often changes a share by 10 to 60% of itself, and typically moves a centre by 0.1 eV, or by 0.3 for an early metal's d and 0.7 for a metal's p."}, "notes": ["Our DFT code projects the states on free atoms' orbitals, made orthogonal by Löwdin's method, and our own script averages over energy, so counts and shares are approximate.", "A shell's centre is the mean energy of the middle 80% of its filled states, over all its element's atoms, and its marks are the means around their 10% and 90% points. Its count includes its share of the bonds, so a formally empty shell has one too.", "Energies are from the Fermi level, and states are counted down to −12 eV, or −17 for Yb 5d, Bi 6s and Bi 6p. A shell may have gaps between its marks, so its centre is a mean and needn't be a level. Weight in a distant band can pull a mark far out, and the centre too.", "Densities of states are of both spins, and are converged to about 5%, except beside narrow peaks and in dips. Those at the Fermi level are averaged over about 0.1 eV, so beside a steep edge they take in its tail.", "Most metals' empty p shells aren't projected on, so their neighbours' counts and shares take in part of that weight.", "The d shell of Yb is wide enough to take in part of the neighbours' states, so its weight in the filled states and at the Fermi level can be too high.", "These states are calculated without spin–orbit coupling, which would split Bi 6p and Yb 4f.", "The remaining notes are on the crystal's structure and ground state.", "r²SCAN binds trivalent Yb too weakly, by about 0.6 eV for each Yb atom beyond its usual error, and divalent YbCl₂ by 0.4, in our tests against measurement."], "caution": "The crystal's structure or ground state is in some doubt; see the notes after the results.", "values": {"filled_shells": {"Yb 5d": {"electrons_per_atom": 1.6, "centre_eV": null, "lower_mark_eV": null, "upper_mark_eV": -0.8}, "Yb 4f": {"electrons_per_atom": 13.7, "centre_eV": -0.42, "lower_mark_eV": -0.6, "upper_mark_eV": -0.2}, "Bi 6s": {"electrons_per_atom": 1.4, "centre_eV": -10.76, "lower_mark_eV": -11.2, "upper_mark_eV": -9.6}, "Bi 6p": {"electrons_per_atom": 3.7, "centre_eV": -2.24, "lower_mark_eV": -3.8, "upper_mark_eV": -1.0}}, "states_at_the_fermi_level_per_eV_per_atom": 2.06, "mean_states_per_eV_per_atom_in_ranges_from_the_fermi_level": {"−1.5 to 0 eV": 5.65, "−0.3 to 0 eV": 7.44, "0 to 0.3 eV": 0.49, "0 to 1.5 eV": 0.46}, "shares_at_the_fermi_level_percent": {"Yb 4f": 94, "Yb 5d": 3, "Bi 6p": 3}, "states_at_the_fermi_level_per_eV_per_atom_of_its_element": {"Yb 5d": 0.11, "Yb 4f": 3.37, "Bi 6s": 0.005, "Bi 6p": 0.14}}, "structure": {"cell": {"a": 9.429}, "sites": [["Yb", "16c", 0.0734, 0.0734, 0.0734], ["Bi", "12a", 0.375, 0, 0.25]], "relaxed_in": "r²SCAN+rVV10", "starting_structure": "a calculated one from the Materials Project"}, "ground_state": {"method": "r²SCAN+rVV10", "program": "our DFT code", "energy_above_hull_meV_per_atom": 0, "magnetic_order": "ferromagnetic", "kind_of_order_is_decided_in_this_method": false}, "notes_on_the_results": {"notes": ["Part of Yb 5d lies far down, among the s bands, which pull its lower mark down to −10.7 eV, and can pull its centre too, which comes out at −3.42 eV, so neither is given as a value.", "Within 1.5 eV of the Fermi level the density of states, per eV and atom and averaged over about 0.1 eV, is highest (20.24) at −0.50 eV. It stays above half of that from −0.58 to −0.23 eV. Unaveraged, it is under 0.002, as in a gap or a very light band, from about +0.51 to +0.91 eV.", "The remaining notes are on the crystal's structure and ground state.", "The magnetic order is undecided, since the lowest states are too close to rank with confidence. DFT often gives a metal weak moments that the real one lacks, so this one's may not be real.", "r²SCAN puts ytterbium's filled 4f states too high, which often closes a gap, and then makes its magnetic order unreliable. In that functional the crystal's electrons nearly fill whole bands, so the real one may well be a semiconductor.", "Spin–orbit coupling takes the ground state's density of states at the Fermi level from 2.06 to 6.88 per eV per atom. So large a change may come from a sharp peak, and is then unreliable.", "Spin–orbit coupling takes the ground state's largest spin moment from 0.22 to 0.12 μB.", "Its moment on Yb probably comes from its 4f states lying too high, since divalent Yb has none."]}, "run_times": {"this_property": ["Our DFT code, r²SCAN+rVV10 single point with density of states (14 atoms, 6×6×6 k-mesh, 10×10×10 k-mesh for the density of states, spin-polarised): 33 min on 16 vCPUs (AMD EPYC)."]}}